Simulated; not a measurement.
{"material": "amorphous SiO₂/largely crystalline HfO₂ with an oxide layer of 75% Ga and 25% Al", "family": "dipole layers between amorphous silica and largely crystalline hafnia", "design": {"dopant": "Al", "codopant": "Ga", "share": 75}, "added_cations_1e14_per_cm2": {"Al": 1.81, "Ga": 5.44}, "method": "Learned potentials made this structure. NEP89 quenched the two films, and PET-MAD relaxed them, and then, with every mass set to 25 u, melted the middle of the stack at 5000 K, held it at 3200 K for 4.5 ps, cooled it to 1400 K in 9 ps and then to 100 K, and relaxed it. r²SCAN at 500 eV (PAW, Γ point, dipole correction) then relaxed it for up to 12 steps, towards 0.12 eV/Å. Atoms tagged 0 stayed where the potentials put them, and those tagged 2 moved as one body. The undoped stacks' and crystalline oxides' values were calculated beforehand in the DFT code, with the same PAW files. A threshold shift is the vacuum step of a blank, which is the same stack with a layer of HfO₂, less this stack's.", "check_against_measurements": "This method missed its check: for six elements, differences between mean shifts were 0.32 V off, where 0.25 was allowed and predicting no change gives 0.44. That supports a large change's direction, and not its size. The other quantities are unchecked. Measured with Al alone, in other stacks: +40 mV for each 10¹⁴/cm² (Suarez-Segovia et al., IEEE Electron Device Letters), and +0.12 V for 0.56 nm of its oxide (Zheng et al., IEEE Transactions on Electron Devices, 2022). No measured shift was compared for Ga.", "limits": "There is no silicon channel, gate metal or fixed charge, and the layer was put at the interface by hand. The potentials have no explicit long-range electrostatics. PET-MAD's energies favour large dipoles more than r²SCAN's do, so it probably exaggerates differences between layers. The slab's free faces can set its gap. The melt's height is fixed by an assumed volume for each oxide, which the added thickness mostly repeats.", "note": "This is one small glass. Its step scatters from glass to glass by 0.6 to 1.2 V, depending on the layer, so only the mean of many is a prediction. A state's shares are as the DFT code divides it among the atoms, and another division would give other shares.", "zero_of_the_shifts": "The blank only adds HfO₂ to HfO₂, which should shift nothing, yet its vacuum step lies 0.26 ± 0.05 V from that of the stack with no layer, for an unknown cause. So the zero of these shifts is unsure by about that much, and those from the blank were mostly more negative than the measured ones.", "threshold_shift_of_all_cells_V": {"mean": 0.098, "standard_error": 0.073, "cells": 128, "mean_from_the_stack_with_no_layer": 0.363}, "r2SCAN": {"vacuum_step_hafnia_less_silica_eV": -2.299, "slab_gap_eV": 3.914, "highest_filled_state_shares": {"Si": 0.01, "O": 0.94, "Hf": 0.01, "Al": 0.0, "Ga": 0.04}, "lowest_empty_state_shares": {"Si": 0.0, "O": 0.42, "Hf": 0.58, "Al": 0.0, "Ga": 0.0}, "threshold_shift_V": 0.694, "largest_force_left_eV_per_angstrom": 0.099, "dopants": {"Al": {"effective_coordination_number": 3.96, "oxygen_bond_angstrom": 1.808, "share_of_its_oxygens_on_Si": 0.0, "share_of_its_oxygens_on_Hf": 1.0}, "Ga": {"effective_coordination_number": 3.58, "oxygen_bond_angstrom": 1.821, "share_of_its_oxygens_on_Si": 0.55, "share_of_its_oxygens_on_Hf": 0.5}}, "Si_O_Si_bridges": 41, "oxygens_on_one_Si": 14, "O_O_bonds": 0}, "structure_from_the_learned_potentials": {"cell_angstrom": [10.5, 10.5, 29.0], "elements": "Si Si O O Si O O Si O Si Si Si O O O O Si Si O O O O Si O O O O O Si O Si O O O O O Si O Si O Si O O O O O O O O O Si O Si Si Si Si O Si O O O O O Si Si O O O O O O Si O Hf O Hf O O O O O O O O O Hf O Hf Hf O O O O O O Hf Hf O Hf Hf O O O O O O Hf Hf O Hf Hf Hf O O Hf O Hf O O Hf O Hf O O Hf Hf O Hf O O O O O O Hf O O O O Hf O Hf O O O O Al O Ga Ga Ga Ga O O O Ga O O O O Ga Al O O", "tags": "01100001000110100010110101011010010101101011100000010111000111101101010122212111112121121221121211112112222111212221222222221211222111221122111111111111111111111111", "positions_angstrom": [[4.136, 7.156, 6.51], [5.21, 1.754, 15.126], [7.639, 2.056, 10.978], [8.192, 3.64, 8.828], [0.783, 10.255, 6.162], [3.46, 0.611, 9.194], [5.888, 6.121, 8.729], [4.574, 6.257, 11.718], [10.328, 5.417, 8.107], [1.398, 2.364, 6.655], [1.23, 7.497, 6.081], [7.581, 5.655, 12.301], [6.534, 1.218, 14.455], [1.045, 3.868, 6.232], [2.033, 3.463, 9.691], [9.166, 0.664, 9.027], [3.33, 0.616, 7.587], [4.938, 7.411, 9.125], [7.862, 5.587, 13.884], [4.761, 0.127, 7.047], [4.7, 0.507, 16.122], [8.224, 7.014, 11.733], [5.347, 4.935, 7.706], [2.231, 9.084, 10.524], [4.253, 4.158, 8.616], [1.594, 7.678, 12.732], [7.31, 9.97, 7.263], [1.122, 6.756, 10.242], [8.848, 8.112, 10.756], [4.71, 5.647, 6.391], [8.513, 3.304, 10.386], [0.608, 2.029, 8.036], [0.932, 1.259, 5.526], [1.218, 1.014, 10.403], [3.703, 7.352, 8.069], [3.545, 5.266, 10.956], [5.804, 9.42, 7.331], [4.13, 2.835, 11.152], [8.913, 3.303, 16.32], [8.168, 1.87, 6.881], [0.829, 2.377, 9.623], [9.794, 10.191, 6.758], [5.186, 3.111, 16.017], [4.141, 2.024, 13.895], [10.232, 8.742, 11.352], [0.265, 6.257, 5.638], [1.03, 7.616, 7.71], [5.348, 8.243, 6.263], [2.071, 10.156, 7.18], [5.714, 8.797, 8.835], [7.937, 3.423, 7.255], [10.097, 3.006, 10.41], [8.584, 0.428, 7.505], [2.577, 0.148, 10.48], [3.525, 3.921, 10.068], [1.196, 8.064, 11.236], [6.418, 3.913, 7.078], [10.377, 4.962, 6.544], [2.784, 7.264, 5.653], [4.68, 7.498, 10.692], [7.741, 9.286, 10.774], [2.958, 8.505, 14.867], [1.538, 5.57, 17.727], [0.256, 6.779, 8.875], [3.431, 2.039, 12.386], [8.268, 4.495, 11.421], [2.973, 2.084, 6.957], [9.321, 7.482, 9.314], [0.846, 8.879, 5.311], [7.351, 3.864, 19.722], [8.918, 4.305, 6.3], [2.68, 7.279, 13.856], [3.548, 0.299, 23.625], [10.168, 7.297, 22.162], [6.034, 2.048, 21.862], [8.071, 5.782, 19.631], [6.032, 5.547, 21.869], [4.582, 7.229, 19.996], [4.44, 1.953, 18.278], [7.361, 7.81, 19.132], [6.376, 5.725, 18.428], [2.086, 3.924, 19.711], [0.783, 9.046, 21.869], [9.347, 2.64, 17.794], [0.781, 5.548, 21.875], [0.391, 7.182, 18.375], [8.966, 2.094, 15.296], [2.255, 2.048, 23.254], [2.961, 9.975, 16.096], [8.797, 3.796, 23.63], [8.758, 2.053, 21.666], [10.304, 4.164, 16.167], [7.369, 0.288, 19.691], [3.511, 2.054, 21.67], [6.925, 2.052, 18.009], [10.168, 3.797, 22.159], [3.058, 2.095, 19.644], [1.806, 0.779, 15.34], [0.514, 3.793, 18.36], [8.402, 2.153, 19.536], [6.033, 9.046, 21.866], [9.9, 9.056, 18.003], [9.971, 3.545, 20.065], [3.509, 9.045, 21.673], [3.546, 3.797, 23.628], [8.755, 5.546, 21.673], [2.254, 5.546, 23.258], [3.464, 8.974, 19.547], [9.589, 5.555, 18.426], [8.634, 9.257, 19.626], [2.254, 9.046, 23.257], [8.751, 8.499, 16.276], [8.797, 0.3, 23.62], [8.795, 7.297, 23.632], [7.503, 9.046, 23.254], [9.766, 7.421, 20.08], [10.171, 0.298, 22.153], [6.356, 3.796, 23.679], [3.506, 5.546, 21.672], [7.505, 2.048, 23.25], [3.546, 7.296, 23.627], [4.921, 0.298, 22.155], [6.358, 0.299, 23.68], [1.106, 3.796, 23.686], [3.298, 5.563, 19.47], [7.503, 5.546, 23.257], [5.094, 5.806, 15.315], [5.772, 3.728, 18.223], [1.108, 0.298, 23.68], [1.105, 7.299, 23.689], [6.355, 7.298, 23.682], [8.856, 9.586, 14.724], [4.776, 0.064, 19.964], [2.048, 9.534, 17.849], [4.917, 3.797, 22.154], [8.757, 9.043, 21.671], [4.646, 3.868, 20.017], [2.236, 0.199, 20.025], [0.783, 2.049, 21.866], [4.918, 7.295, 22.156], [4.89, 8.83, 17.898], [5.844, 0.363, 18.198], [7.493, 10.072, 16.979], [2.324, 3.727, 15.838], [7.145, 7.285, 16.404], [3.35, 0.503, 11.868], [0.957, 0.227, 18.804], [1.39, 1.887, 18.315], [2.02, 2.421, 14.66], [8.115, 0.454, 10.453], [0.894, 5.603, 15.882], [3.93, 4.591, 15.886], [2.154, 6.009, 14.693], [9.994, 0.395, 19.879], [4.08, 4.927, 17.746], [6.873, 5.631, 15.398], [4.013, 6.859, 13.077], [10.378, 7.171, 16.306], [2.087, 7.346, 19.491], [1.999, 2.651, 12.864], [7.983, 0.578, 15.297], [6.08, 7.42, 17.931], [7.601, 4.251, 16.467], [5.986, 5.558, 11.997]]}, "structure_after_r2SCAN": {"cell_angstrom": [10.5, 10.5, 29.0], "elements": "Si Si O O Si O O Si O Si Si Si O O O O Si Si O O O O Si O O O O O Si O Si O O O O O Si O Si O Si O O O O O O O O O Si O Si Si Si Si O Si O O O O O Si Si O O O O O O Si O Hf O Hf O O O O O O O O O Hf O Hf Hf O O O O O O Hf Hf O Hf Hf O O O O O O Hf Hf O Hf Hf Hf O O Hf O Hf O O Hf O Hf O O Hf Hf O Hf O O O O O O Hf O O O O Hf O Hf O O O O Al O Ga Ga Ga Ga O O O Ga O O O O Ga Al O O", "tags": "01100001000110100010110101011010010101101011100000010111000111101101010122212111112121121221121211112112222111212221222222221211222111221122111111111111111111111111", "positions_angstrom": [[4.136, 7.156, 6.51], [5.408, 1.589, 14.999], [7.678, 2.089, 10.997], [8.192, 3.64, 8.828], [0.783, 10.255, 6.162], [3.46, 0.611, 9.194], [5.888, 6.121, 8.729], [4.686, 6.176, 11.688], [10.328, 5.417, 8.107], [1.398, 2.364, 6.655], [1.23, 7.497, 6.081], [7.683, 5.617, 12.258], [6.738, 1.066, 14.324], [1.045, 3.868, 6.232], [2.081, 3.39, 9.73], [9.166, 0.664, 9.027], [3.33, 0.616, 7.587], [4.938, 7.411, 9.125], [7.99, 5.412, 13.821], [4.761, 0.127, 7.047], [4.909, 0.333, 15.987], [8.255, 7.049, 11.816], [5.347, 4.935, 7.706], [2.274, 9.018, 10.478], [4.253, 4.158, 8.616], [1.794, 7.54, 12.676], [7.31, 9.97, 7.263], [1.161, 6.691, 10.215], [8.928, 8.12, 10.836], [4.71, 5.647, 6.391], [8.571, 3.302, 10.361], [0.608, 2.029, 8.036], [0.932, 1.259, 5.526], [1.223, 0.941, 10.397], [3.703, 7.352, 8.069], [3.608, 5.186, 11.003], [5.804, 9.42, 7.331], [4.244, 2.758, 11.095], [9.119, 3.087, 16.212], [8.168, 1.87, 6.881], [0.869, 2.322, 9.625], [9.794, 10.191, 6.758], [5.389, 2.939, 15.908], [4.326, 1.886, 13.798], [10.34, 8.653, 11.45], [0.265, 6.257, 5.638], [1.03, 7.616, 7.71], [5.348, 8.243, 6.263], [2.071, 10.156, 7.18], [5.714, 8.797, 8.835], [7.937, 3.423, 7.255], [10.136, 2.944, 10.404], [8.584, 0.428, 7.505], [2.59, 0.086, 10.458], [3.573, 3.866, 10.072], [1.289, 7.974, 11.224], [6.418, 3.913, 7.078], [10.377, 4.962, 6.544], [2.784, 7.264, 5.653], [4.698, 7.45, 10.697], [7.854, 9.322, 10.866], [3.1, 8.359, 14.836], [1.724, 5.353, 17.64], [0.256, 6.779, 8.875], [3.562, 1.952, 12.328], [8.434, 4.554, 11.33], [2.973, 2.084, 6.957], [9.356, 7.5, 9.375], [0.846, 8.879, 5.311], [7.551, 3.661, 19.602], [8.918, 4.305, 6.3], [2.859, 7.141, 13.811], [3.745, 0.074, 23.517], [10.364, 7.072, 22.053], [6.231, 1.823, 21.753], [8.26, 5.578, 19.516], [6.228, 5.322, 21.76], [4.773, 7.014, 19.902], [4.641, 1.725, 18.159], [7.555, 7.602, 19.025], [6.571, 5.524, 18.298], [2.278, 3.713, 19.624], [0.979, 8.821, 21.761], [9.557, 2.42, 17.684], [0.977, 5.323, 21.766], [0.581, 6.965, 18.262], [9.182, 1.885, 15.18], [2.452, 1.823, 23.145], [3.154, 9.844, 16.02], [8.993, 3.571, 23.522], [8.954, 1.828, 21.558], [10.501, 3.952, 16.049], [7.588, 0.067, 19.553], [3.707, 1.83, 21.561], [7.128, 1.844, 17.9], [10.364, 3.572, 22.05], [3.278, 1.897, 19.538], [1.979, 0.632, 15.28], [0.719, 3.572, 18.263], [8.599, 1.946, 19.426], [6.229, 8.822, 21.758], [10.084, 8.827, 17.884], [10.169, 3.314, 19.961], [3.705, 8.82, 21.564], [3.742, 3.572, 23.52], [8.951, 5.321, 21.565], [2.45, 5.321, 23.15], [3.675, 8.766, 19.438], [9.773, 5.333, 18.32], [8.842, 9.036, 19.519], [2.45, 8.821, 23.148], [8.989, 8.316, 16.125], [8.993, 0.075, 23.512], [8.992, 7.072, 23.523], [7.699, 8.821, 23.146], [9.963, 7.199, 19.972], [10.367, 0.073, 22.045], [6.552, 3.571, 23.571], [3.702, 5.321, 21.563], [7.701, 1.823, 23.142], [3.742, 7.071, 23.518], [5.117, 0.073, 22.047], [6.554, 0.074, 23.571], [1.302, 3.571, 23.577], [3.483, 5.354, 19.377], [7.699, 5.321, 23.148], [5.294, 5.684, 15.388], [5.976, 3.521, 18.106], [1.304, 0.073, 23.571], [1.302, 7.074, 23.581], [6.551, 7.073, 23.574], [9.111, 9.417, 14.588], [4.994, -0.154, 19.853], [2.261, 9.355, 17.763], [5.114, 3.572, 22.046], [8.953, 8.818, 21.563], [4.844, 3.633, 19.919], [2.453, -0.005, 19.948], [0.979, 1.824, 21.758], [5.114, 7.07, 22.047], [5.106, 8.62, 17.785], [6.059, 0.149, 18.069], [7.69, 9.872, 16.827], [2.514, 3.565, 15.763], [7.396, 7.102, 16.306], [3.407, 0.422, 11.822], [1.186, 0.034, 18.728], [1.607, 1.681, 18.215], [2.128, 2.271, 14.596], [8.137, 0.484, 10.464], [1.11, 5.377, 15.787], [4.123, 4.416, 15.811], [2.369, 5.844, 14.625], [10.214, 0.162, 19.78], [4.253, 4.676, 17.68], [7.069, 5.444, 15.359], [4.234, 6.755, 13.102], [10.593, 6.952, 16.194], [2.283, 7.146, 19.367], [2.147, 2.578, 12.826], [8.176, 0.38, 15.154], [6.3, 7.219, 17.784], [7.809, 4.033, 16.382], [6.105, 5.471, 11.902]]}, "run_times": ["melt and quench of 2 cells with the learned potential PET-MAD, 64 runs (164 atoms): 2,758 to 4,999 s each on 4 vCPUs (AMD EPYC, Intel Xeon).", "r²SCAN relaxation, 128 runs (164 atoms): 114 to 558 s each on 16 vCPUs (AMD EPYC, Intel Xeon).", "HSE06 single point, 4 runs (164 atoms): 427 to 525 s each on 16 vCPUs (AMD EPYC)."]}